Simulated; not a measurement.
{"formula": "Ca2Ni2Ge", "space_group": "C2/c", "property": "electric field gradients and quadrupole couplings", "method": {"name": "r²SCAN", "program": "our DFT code", "known_error": "In our tests on 74 crystals, 83 quadrupole couplings of various elements lay typically 10% from the measured ones, and within 25% four times in five, though small ones can be far off."}, "notes": ["The gradients are for atoms at rest. Vzz is the tensor's principal value of largest size. A coupling is the size of eQVzz/h, for the isotope's tabulated quadrupole moment Q (Stone, IAEA, INDC(NDS)-0833, 2021).", "The gradient at Ni is less sure than the known error says. In our repeats of gradients over 0.3 × 10²¹ V/m² that passed our other checks, our DFT code's and VASP's sizes differed by over a quarter at 17 of 48 sites of Ni and 12 of 44 of Ir, against 4% of all others."], "caution": "Some of these results are doubtful; see the notes after them.", "values": {"sites": {"Ca": {"Vzz_1e21_V_per_m2": 3.39, "asymmetry": 0.79, "Vzz_axis": "at 79° to its shortest bond (to Ni)", "isotope": "43Ca", "quadrupole_coupling_size_MHz": 3.34, "highest_NQR_line_MHz": 0.669}, "Ni": {"Vzz_1e21_V_per_m2": 3.52, "asymmetry": 0.91, "isotope": "61Ni", "quadrupole_coupling_size_MHz": 13.8, "highest_NQR_line_MHz": 7.79}, "Ge": {"Vzz_1e21_V_per_m2": -5.34, "asymmetry": 0.35, "isotope": "73Ge", "quadrupole_coupling_size_MHz": 25.3, "highest_NQR_line_MHz": 4.17}}}, "structure": {"cell": {"a": 9.118, "b": 5.519, "c": 7.652, "beta": 101.51}, "sites": [["Ca", "8f", 0.1523, 0.1251, 0.1519], ["Ni", "8f", 0.1243, 0.3689, 0.5028], ["Ge", "4e", 0, 0.6063, 0.25]], "relaxed_in": "r²SCAN", "starting_structure": "a calculated one, made by putting other elements into a structure from the Materials Project or the Crystallography Open Database and relaxing it with the learned potential PET-OMat"}, "ground_state": {"method": "r²SCAN", "program": "our DFT code", "energy_above_hull_meV_per_atom": 40, "magnetic_order": "none"}, "notes_on_the_results": {"notes": ["At Ni and Ge, a coarser mesh of k-points may change the gradient by up to a quarter, or by 0.04 × 10²¹ V/m² where it is small.", "Where the asymmetry is near 1, Vzz's sign and axis say little.", "The remaining notes are on the crystal's structure and ground state.", "Another structure of this formula, one built by analogy with a form of Ca₂Pd₂Ge, in space group Fdd2, lies 6 meV per atom below the crystal."]}, "run_times": {"this_property": ["Our DFT code, r²SCAN single point with electric field gradients, 2 runs (10 atoms): 27 s (2,304 k-points) and 33 s (1,008 k-points) on 16 vCPUs."]}}